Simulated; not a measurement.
{"formula": "K2ReH9", "space_group": "P-62m", "property": "phonon spectrum", "method": {"name": "harmonic phonons by finite displacements in r²SCAN", "program": "The DFT code for the forces and phonopy 4.13 for the interpolation, with our own scripts for the force constants and sums", "known_error": "In our tests of r²SCAN on insulators without moments, the highest optical frequency at Γ, without any longitudinal shift, was typically 1.3% from the measured one (91 crystals) and the entropy at 298 K 1.2% (62), with nine in ten within about 6 and 4%, but one soft polar mode was 30% too low."}, "notes": ["The force constants are from frozen waves at 4 distinct wavevectors, on a superlattice that is at least 11 Å across.", "The LO–TO splitting is from Born charges and ε∞ found by perturbation theory with r²SCAN.", "The sums over the modes are given whether or not the crystal survives to each temperature, and leave out anharmonicity and thermal expansion.", "An instability between the calculated wavevectors could be missed, as could a weak one to a uniform strain.", "The Debye temperature is that of a Debye spectrum with the same mean frequency, and can lie far from the usual one, which rests on the sound waves.", "The dispersion's lines are in the reciprocal axes of the conventional cell, and run from Γ up to the wave that doubles the primitive cell. A point with * is interpolated, which is least sure for the lowest branches, and can make a real mode imaginary. At ζ = 0 the longitudinal modes have their shift for that direction. Only the lowest and the highest modes are listed, and … stands for the rest.", "The values leave out spin–orbit coupling.", "The remaining notes are on the crystal's structure and ground state.", "The gap in r²SCAN is typically 20 to 30% too narrow, by our tests.", "With spin–orbit coupling a gap in r²SCAN is usually too narrow, so it needn't be nearer the real one than the gap without."], "values": {"has_imaginary_modes": false, "highest_frequency_cm-1": 2079, "optical_frequencies_at_gamma_cm-1": [45, 57, 64, 64, 72, 72, 77, 77, 82, 84, 84, 90, 91, 93, 93, 109, 109, 129, 129, 131, 133, 133, 133, 157, 207, 219, 306, 334, 334, 334, 334, 337, 337, 395, 395, 461, 461, 469, 469, 764, 765, 768, 768, 771, 788, 788, 797, 798, 798, 798, 861, 861, 862, 862, 866, 866, 870, 952, 958, 960, 961, 965, 980, 1012, 1027, 1027, 1029, 1029, 1029, 1029, 1033, 1033, 1041, 1041, 1043, 1043, 1074, 1074, 1841, 1845, 1884, 1884, 1893, 1893, 1901, 1924, 1924, 1925, 1925, 1927, 1927, 1964, 1964, 1964, 1977, 1983, 2012, 2012, 2013, 2013, 2034, 2034, 2066, 2069, 2079], "frequencies_at_zone_boundary_cm-1": {"M": [32, 33, 36, 36, 44, 48, 58, 60, 72, 80, 80, 83, 86, 87, 88, 90, 98, 107, 113, 118, 121, 127, 132, 133, 145, 154, 159, 211, 215, 306, 334, 334, 334, 335, 337, 338, 395, 396, 460, 463, 468, 473, 765, 767, 767, 768, 775, 785, 791, 797, 798, 801, 804, 861, 862, 862, 862, 866, 866, 870, 952, 959, 959, 962, 964, 980, 1012, 1026, 1027, 1029, 1029, 1030, 1030, 1033, 1033, 1041, 1042, 1042, 1043, 1074, 1074, 1842, 1844, 1883, 1887, 1892, 1900, 1906, 1925, 1926, 1926, 1927, 1928, 1932, 1964, 1964, 1968, 1972, 1981, 2012, 2012, 2013, 2022, 2029, 2034, 2067, 2068, 2079], "L": [43, 44, 50, 52, 53, 66, 66, 72, 75, 76, 77, 81, 84, 84, 88, 91, 92, 95, 122, 123, 124, 125, 133, 138, 141, 142, 148, 210, 213, 303, 337, 338, 338, 339, 340, 341, 391, 392, 457, 460, 464, 466, 761, 769, 774, 780, 782, 782, 788, 792, 797, 797, 798, 864, 864, 865, 865, 867, 867, 869, 953, 961, 961, 962, 963, 980, 1012, 1025, 1026, 1028, 1029, 1029, 1029, 1032, 1032, 1042, 1043, 1044, 1044, 1074, 1074, 1864, 1868, 1871, 1874, 1876, 1878, 1910, 1913, 1921, 1934, 1936, 1939, 1940, 1964, 1969, 1971, 1973, 1980, 2011, 2011, 2013, 2021, 2027, 2032, 2067, 2068, 2079], "A": [45, 45, 52, 52, 65, 67, 67, 69, 73, 73, 78, 83, 83, 83, 84, 84, 91, 111, 122, 122, 124, 124, 127, 135, 135, 143, 156, 206, 216, 303, 338, 338, 338, 338, 341, 341, 392, 392, 458, 458, 465, 465, 763, 763, 778, 782, 782, 785, 792, 792, 792, 797, 798, 864, 864, 865, 865, 867, 867, 869, 953, 960, 961, 962, 965, 980, 1012, 1026, 1026, 1028, 1028, 1029, 1029, 1032, 1032, 1042, 1042, 1044, 1044, 1074, 1074, 1858, 1872, 1872, 1878, 1878, 1882, 1910, 1910, 1922, 1935, 1935, 1938, 1938, 1960, 1971, 1971, 1978, 1980, 2011, 2011, 2013, 2013, 2032, 2032, 2066, 2069, 2079]}, "dispersion_cm-1": {"(ζ, 0, 0)": {"ζ = 0": [0, 0, 0, 45, 57, 64, 66, 73, 74, 77, 80, 82, 84, 84, 90, 91, 93, 107, "…", 2034, 2034, 2066, 2069, 2079], "ζ = 1/4*": [17, 18, 32, 43, 52, 52, 54, 72, 75, 78, 81, 84, 84, 87, 88, "…", 2032, 2034, 2067, 2069, 2079], "ζ = 1/2": [32, 33, 36, 36, 44, 48, 58, 60, 72, 79, 80, 83, 86, 87, 88, "…", 2029, 2034, 2067, 2068, 2079]}, "(ζ, ζ, 0)": {"ζ = 0": [0, 0, 0, 45, 57, 64, 66, 73, 74, 77, 80, 82, 84, 84, 90, 91, 93, 107, "…", 2034, 2034, 2066, 2069, 2079], "ζ = 1/3*": [32, 37, 37, 39, 39, 39, 67, 67, 70, 70, 81, 81, 85, 85, 86, 98, 98, 105, 116, 116, 119, 126, "…", 2013, 2026, 2026, 2034, 2068, 2068, 2079], "ζ = 1/2": [32, 33, 36, 36, 44, 48, 58, 60, 72, 79, 80, 83, 86, 87, 88, "…", 2029, 2034, 2067, 2068, 2079]}, "(0, 0, ζ)": {"ζ = 0": [0, 0, 0, 45, 58, 64, 64, 73, 73, 77, 77, 82, 84, 84, 91, 93, 93, 109, 109, 114, 129, 129, 131, 133, 133, "…", 2013, 2013, 2034, 2034, 2066, 2069, 2079], "ζ = 1/4*": [27, 27, 46, 56, 60, 60, 70, 71, 71, 74, 74, 85, 85, 86, 87, 87, 88, 114, 117, 117, 128, 128, 128, "…", 2013, 2013, 2033, 2033, 2066, 2069, 2079], "ζ = 1/2": [45, 45, 52, 52, 65, 67, 67, 69, 73, 73, 78, 83, 83, 83, 84, 84, 91, 111, 122, 122, 124, 124, 127, "…", 2013, 2013, 2032, 2032, 2066, 2069, 2079]}}, "density_of_states": {"bin_width_cm-1": 200, "percent_of_modes": [25, 10, 4, 10, 13, 14, 0, 0, 0, 17, 8]}, "mean_frequency_cm-1": 896, "mean_frequency_by_element_cm-1": {"K": 107, "Re": 118, "H": 1158}, "debye_temperature_of_the_mean_frequency_K": 1719, "widest_gap_cm-1": 767, "branch_groups": [{"branches": 27, "range_cm-1": [0, 163], "kinetic_energy_percent": {"K": 66, "Re": 32}}, {"branches": 2, "range_cm-1": [206, 219], "kinetic_energy_percent": {"H": 99}}, {"branches": 1, "range_cm-1": [303, 306], "kinetic_energy_percent": {"H": 99}}, {"branches": 6, "range_cm-1": [334, 342], "kinetic_energy_percent": {"H": 99}}, {"branches": 2, "range_cm-1": [391, 396], "kinetic_energy_percent": {"H": 99}}, {"branches": 4, "range_cm-1": [456, 474], "kinetic_energy_percent": {"H": 99}}, {"branches": 11, "range_cm-1": [761, 804], "kinetic_energy_percent": {"H": 98}}, {"branches": 7, "range_cm-1": [861, 870], "kinetic_energy_percent": {"H": 100}}, {"branches": 5, "range_cm-1": [952, 965], "kinetic_energy_percent": {"H": 100}}, {"branches": 1, "range_cm-1": [980, 980], "kinetic_energy_percent": {"H": 100}}, {"branches": 1, "range_cm-1": [1012, 1012], "kinetic_energy_percent": {"H": 100}}, {"branches": 8, "range_cm-1": [1024, 1033], "kinetic_energy_percent": {"H": 100}}, {"branches": 4, "range_cm-1": [1041, 1044], "kinetic_energy_percent": {"H": 100}}, {"branches": 2, "range_cm-1": [1074, 1074], "kinetic_energy_percent": {"H": 100}}, {"branches": 13, "range_cm-1": [1841, 1940], "kinetic_energy_percent": {"H": 99}}, {"branches": 5, "range_cm-1": [1960, 1983], "kinetic_energy_percent": {"H": 100}}, {"branches": 6, "range_cm-1": [2011, 2034], "kinetic_energy_percent": {"H": 99}}, {"branches": 2, "range_cm-1": [2066, 2069], "kinetic_energy_percent": {"H": 100}}, {"branches": 1, "range_cm-1": [2079, 2079], "kinetic_energy_percent": {"H": 100}}], "zero_point_energy_meV_per_atom": 166.6, "vibrational_free_energy_meV_per_atom": {"50 K": 166, "100 K": 164, "200 K": 155, "298 K": 142, "600 K": 81, "1000 K": -41}, "vibrational_entropy_J_per_K_mol_atoms": {"50 K": 2.4, "100 K": 5.8, "200 K": 10.8, "298 K": 14.7, "600 K": 24.4, "1000 K": 34.0}, "isochoric_heat_capacity_J_per_K_mol_atoms": {"50 K": 3.7, "100 K": 6.0, "200 K": 8.6, "298 K": 11.1, "600 K": 16.8, "1000 K": 20.7}, "isochoric_specific_heat_at_298_K_J_per_g_K": 0.485, "mean_on_site_force_constant_N_per_m": {"K": 31, "Re": 1038, "H": 102}, "rms_displacement_along_one_axis_at_298_K_Å": {"K": 0.165, "Re": 0.127, "H": 0.207}, "rms_displacement_along_one_axis_at_0_K_Å": {"K": 0.068, "Re": 0.04, "H": 0.15}, "rms_displacement_by_axis_at_298_K_Å": {"K": {"c": 0.162, "perpendicular to c": 0.166}, "Re": {"c": 0.124, "perpendicular to c": 0.128}, "H": {"c": 0.196, "perpendicular to c": 0.213}}}, "structure": {"cell": {"a": 9.508, "c": 5.516}, "sites": [["K", "3f", 0.408, 0, 0], ["K", "3g", 0.7372, 0, 0.5], ["Re", "1a", 0, 0, 0], ["Re", "2d", "1/3", "2/3", 0.5], ["H", "3f", 0.8241, 0, 0], ["H", "6i", 0.1271, 0, 0.2155], ["H", "6k", 0.1435, 0.51, 0.5], ["H", "12l", 0.2228, 0.6909, 0.2786]], "relaxed_in": "r²SCAN", "starting_structure": "a measured one from the Crystallography Open Database"}, "measured": ["The measured highest Raman-active phonon that isn't an LO mode is 1994 cm⁻¹, at room temperature, by Raman spectroscopy, on a powder (Wanene, thesis, 2011).", "A measured frequency includes anharmonicity, which a harmonic one leaves out, and a mode that the measurement doesn't see can lie higher."], "ground_state": {"method": "r²SCAN", "program": "dft", "energy_above_hull_meV_per_atom": 0, "magnetic_order": "none"}, "notes_on_the_results": {"notes": ["The optical frequencies at Γ are without the shift of the longitudinal modes, which takes none above the highest.", "The zone's boundary is listed only where a wave doubles the cell. The softest mode there has 71% of its kinetic energy on Re and 25% on K, and moves the atoms mostly along c."]}, "run_times": {"this_property": ["r²SCAN single point (36 atoms, 48 k-points): 25 s on 4 vCPUs (AMD EPYC).", "r²SCAN single point, 99 runs: from 8 s (36 atoms, 48 k-points) to 55 s (72 atoms, 24 k-points) on 16 vCPUs (AMD EPYC), summing to 37 min.", "r²SCAN DFPT permittivity and Born charges with their ground state (36 atoms, 36 k-points, further k-points of its own for the field's response): 10 s on 16 vCPUs (AMD EPYC).", "phonopy, phonon spectrum and thermal properties from given force constants (36 atoms): 7 s on 4 vCPUs (AMD EPYC).", "phonopy, phonon density of states from given force constants (36 atoms): 4 s on 4 vCPUs (AMD EPYC).", "phonopy, phonon dispersion from given force constants (36 atoms): 2 s on 4 vCPUs (AMD EPYC).", "Together these used 10 vCPU-hours."]}}